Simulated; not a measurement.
{"formula": "Ti5PdPt4", "space_group": "P4/mmm", "property": "relaxed structure and formation energy", "method": {"name": "r²SCAN", "program": "dft", "known_error": "On alloys and other crystals with few anions or none in our tests, it missed measured formation enthalpies by 0.05 eV per atom and volumes by 1.5% on average. Its competing phases and elements may have used any of our builds. Put on one zero, their energies agreed within 0.13 meV per atom in nine of ten, but about one magnetic run in fifty ended in another state."}, "notes": ["A learned potential took the relaxation's first steps, and DFT finished it. No distortion of lower symmetry was looked for, except any that an order of spins or orbitals brings, so the crystal may be unstable against one.", "The values with spin–orbit coupling rest on a further run, with no atom moved and the spins started along c. All the others leave it out.", "The hull is built from a list of measured and predicted phases of these elements, in the same method. Most of those were relaxed by a learned potential and then loosely by DFT, which in a few left the potential's cell as it was.", "In our tests the cohesive energies of 22 transition metals missed by 0.4 eV per atom on average, and a compound carries its elements' errors in proportion.", "The states at the Fermi level are averaged over about 0.1 eV.", "A label such as Ti1 counts that element's sites, in the structure's order.", "The formation energy is relative to ω-Ti (lower in r²SCAN than its usual form), fcc Pd (ferromagnetic in r²SCAN, unlike the real metal; the moments lower that metal by about 10 meV per Pd atom) and fcc Pt.", "Our list of phases has no other structure of this formula, so none was compared.", "r²SCAN can give a metal moments that are too large, or that the real one lacks, and can choose the wrong order."], "caution": "Some of these results are doubtful; see the notes after them.", "structure": {"cell": {"a": 2.819, "c": 19.363}, "sites": [["Ti", "1a", 0, 0, 0], ["Ti", "2g", 0, 0, 0.2001], ["Ti", "2g", 0, 0, 0.3994], ["Pd", "1d", 0.5, 0.5, 0.5], ["Pt", "2h", 0.5, 0.5, 0.0998], ["Pt", "2h", 0.5, 0.5, 0.3004]], "relaxed_in": "r²SCAN", "before_relaxation": {"source": "a calculated one from the Alexandria database", "space_group": "P4/mmm", "cell": {"a": 2.837, "c": 19.357}, "sites": [["Ti", "1a", 0, 0, 0], ["Ti", "2g", 0, 0, 0.2], ["Ti", "2g", 0, 0, 0.3992], ["Pd", "1d", 0.5, 0.5, 0.5], ["Pt", "2h", 0.5, 0.5, 0.0998], ["Pt", "2h", 0.5, 0.5, 0.3004]]}}, "values": {"formation_energy_eV_per_atom": -0.902, "energy_above_hull_meV_per_atom": 22, "cohesive_energy_eV_per_atom": 5.93, "band_gap_eV": 0.0, "states_at_fermi_level_per_eV_per_atom": 0.62, "unenhanced_sommerfeld_coefficient_mJ_per_K2_per_mol_of_atoms": 1.45, "density_g_per_cm3": 12.15, "volume_Å3_per_atom": 15.38, "magnetic_order": "antiferromagnetic", "kind_of_order_is_decided_in_this_method": false, "net_moment_μB_per_formula_unit": 0.0, "formation_energy_with_spin_orbit_eV_per_atom": -0.895, "band_gap_with_spin_orbit_eV": 0.0, "states_at_fermi_level_with_spin_orbit_per_eV_per_atom": 0.63, "dimensions_of_bonding": 3, "is_polar": false, "nearest_neighbours_Å": {"Ti–Pt": 2.77, "Ti–Pd": 2.79}, "neighbours": {"Ti1": "8 Pt at 2.78 Å and 4 Ti at 2.82 Å [cuboctahedron]", "Ti2": "8 Pt at 2.78 Å and 4 Ti at 2.82 Å [cuboctahedron]", "Ti3": "4 Pt at 2.77 Å, 4 Pd at 2.79 Å and 4 Ti at 2.82 Å [cuboctahedron]", "Pd": "8 Ti at 2.79 Å and 4 Pd at 2.82 Å [cuboctahedron]", "Pt1": "8 Ti at 2.78 Å and 4 Pt at 2.82 Å [cuboctahedron]", "Pt2": "8 Ti (4 at 2.77 and 4 at 2.78 Å) and 4 Pt at 2.82 Å [cuboctahedron]"}, "shortest_distances_of_other_pairs_Å": {"Pd–Pt": 3.87}, "lowest_mixture_of_other_formulas": [{"formula": "TiPt", "space_group": "P2_1/m", "share_of_atoms": 0.65, "formation_energy_eV_per_atom": -1.005, "structure_is_by_analogy": true}, {"formula": "Ti5Pt3", "space_group": "P-4m2", "share_of_atoms": 0.2, "formation_energy_eV_per_atom": -0.866, "structure_is_by_analogy": true}, {"formula": "TiPd2", "space_group": "Immm", "share_of_atoms": 0.15, "formation_energy_eV_per_atom": -0.649, "structure_is_from": "the Materials Project"}], "energy_above_that_mixture_meV_per_atom": 22}, "notes_on_the_results": {"notes": ["The magnetic order is undecided, since the lowest states are too close to rank with confidence."]}, "run_times": {"relaxation_and_ground_state": ["The learned potential PET-MAD, first guess at the structure, which DFT may not use (10 atoms): 8 s on 4 vCPUs (AMD EPYC).", "r²SCAN single point, 15 runs (10 atoms): from 8 s (200 k-points, light settings) to 27 s (200 k-points, spin-polarised, light settings) on 4 vCPUs (AMD EPYC), summing to 4.3 min.", "r²SCAN single point, 18 runs (spin-polarised): from 12 s (20 atoms, 100 k-points, light settings) to 2.3 min (40 atoms, 256 k-points) on 16 vCPUs (AMD EPYC), summing to 8.8 min.", "r²SCAN relaxation, 4 runs (spin-polarised): from 13 s (10 atoms, 242 k-points, 6 steps) to 2.0 min (40 atoms, 66 k-points, 5 steps) on 16 vCPUs (AMD EPYC), summing to 3.1 min.", "r²SCAN single point, 4 runs (20 atoms, 121 k-points, spin-polarised, light settings): 58 to 71 s each on 16 vCPUs (AMD EPYC), summing to 4.1 min.", "r²SCAN single point, 4 runs (20 atoms, 100 k-points, spin-polarised, light settings): 2.3 to 3.5 min each on 4 vCPUs (AMD EPYC), summing to 11 min.", "r²SCAN single point with band energies (20 atoms, 512 k-points, bands at 115 k-points, spin-polarised): 74 s on 16 vCPUs (AMD EPYC).", "r²SCAN single point with density of states (20 atoms, 100 k-points, 800-point k-mesh for the density of states, spin-polarised): 39 s on 16 vCPUs (AMD EPYC).", "r²SCAN+SOC single point with density of states (20 atoms, 100 k-points, 800-point k-mesh for the density of states): 2.1 min on 16 vCPUs (AMD EPYC).", "Together these used 6.4 vCPU-hours."]}}